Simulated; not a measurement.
{"material": "amorphous Be₀.₅Si₀.₅O₁.₂₉N₀.₁₄ on Si", "family": "amorphous insulators on silicon, germanium and other cubic channels", "design": {"channel": "Si", "host": "Be", "guest": "Si", "share": 0.5, "nitrogen": 0.1}, "what": "one periodic stack of amorphous Be₀.₅Si₀.₅O₁.₂₉N₀.₁₄ and Si(001), with two interfaces", "formula": "Be30N10O91Si118", "method": "A stack is periodic, with two abrupt interfaces on Si(001), and has no native oxide, interlayer, hydrogen or fixed charge. The insulator has just enough extra anions to take the electrons of the faces' cut bonds. The insulator was melted and quenched between the faces by the learned potential PET-MAD, with every mass set to 25 u, under restraints that keep the channel whole, its back bonds free of anions, the anions apart and the film unpolarised. Then r²SCAN relaxed it for up to about eight steps at one k-point, with the channel's inner planes held, and lined up the two sides by the potentials at their atoms. The insulator's edges are medians over 6 cells of the glass alone, which PET-MAD quenched and r²SCAN relaxed. They are from PBE0 with 1/ε∞ of exact exchange, in one snapshot of PET-MAD's zero-point and 300 K vibrations. The channel's edges are HSE06's at r²SCAN's lattice, with the valence edge raised as spin–orbit coupling raises r²SCAN's. The code is our DFT code, but for the channel's lattice and spin–orbit shift and the glass's ε∞, which are VASP's.", "check_against_measurements": {"summary": "This method failed its check, against internal photoemission from one group on 12 channels and photoemission from seven groups on silicon. Between channels, a change in the insulator's conduction edge over the channel's valence edge was 0.68 eV off (root mean square), where 0.5 was allowed and predicting no change gives 0.70. A change of insulator was 0.69 eV off for electrons, against 0.64, and 0.87 for holes, against 0.92. Without silica, both were about twice as far off as predicting no change. Against internal photoemission, the conduction edges of insulators other than silica lay 0.5 eV too low on silicon, on average, and 0.5 eV too high on germanium. Barriers for holes were 0.7 eV too high on average, and Al₂O₃'s and HfO₂'s on silicon 0.9 to 2.3 eV too high. Nine of the alloy channels weren't compared, SiGe among them. The channel's gap, which the barrier for electrons subtracts, is unchecked, as are the density, the permittivity and the bonds.", "properties": {}}, "caveats": ["The potential feels no long-range field, and it sets where the ions near the interface end up, and so the interface's dipole. Melting eight pairs again in r²SCAN moved their mean barriers by up to 0.7 eV, and the standard errors leave that out.", "A stack has a gap if r²SCAN gives it over 0.3 eV at its one k-point. The others are averaged in, and the mean is unsound if they are the majority.", "By our own rule, a cell is partly crystallised if its cations' strongest Bragg peak is over half a perfect crystal's. Glassy ones have 0.15 to 0.4 of it, and some lie between.", "The hybrid's gaps of these glasses can miss those of real films by about 2 eV either way. Silica's is 9.9 eV against a measured 8.9 (Afanas'ev and Stesmans, 2000)."], "against_photoemission": "This very pair wasn't compared. In the check's Si₀.₆Hf₀.₄O₂ on Si, the insulator's conduction edge over the channel's valence edge is 0.28 eV above one group's measured value, and the barrier for holes is 1.22 eV above one group's measured value. In the check's SiO₂ on Si, the insulator's conduction edge over the channel's valence edge is 0.11 eV below the median of 3 series of measurements (whose values span 0.2 eV), and the barrier for holes is 1.13 eV above the median of 5 series of measurements (whose values span 0.5 eV). Nitrogen moves the valence edge, and this design may miss by another amount.", "this_stack": {"electron_barrier_ev": 2.611, "hole_barrier_ev": 4.554, "r2scan_gap_at_one_k_point_ev": 1.252}, "mean_of_all_stacks": {"electron_barrier_ev": 2.54, "hole_barrier_ev": 4.624, "percent_with_a_gap": 90.0}, "partly_crystallised": false, "strongest_bragg_peak_of_the_cations": 0.178, "mean_atom_of_the_channel_faces": {"bonds_to_insulator_anions": 2.0, "bonds_to_insulator_cations": 0.188, "bonds_along_the_face": 0.0, "share_with_under_four_bonds": 0.0}, "largest_force_left_ev_angstrom": 0.368, "quench_ps": 14.1, "structure_from_learned_potential": {"lattice_angstrom": [[10.88, 0.0, 0.0], [0.0, 10.88, 0.0], [0.0, 0.0, 31.35]], "sites_fractional": [["Si", 0.9813, 0.983, 0.4351], ["Si", 0.2721, 0.2771, 0.423], ["Si", 0.9953, 0.5005, 0.4309], ["Si", 0.2684, 0.7633, 0.4238], ["Si", 0.4834, 0.9637, 0.4386], ["Si", 0.7922, 0.286, 0.4371], ["Si", 0.494, 0.4945, 0.43], ["Si", 0.78, 0.7794, 0.4327], ["Si", 0.1279, 0.387, 0.3855], ["Si", 0.3869, 0.1199, 0.3934], ["Si", 0.1201, 0.88, 0.389], ["Si", 0.379, 0.6207, 0.385], ["Si", 0.6338, 0.3731, 0.3927], ["Si", 0.8778, 0.1283, 0.3931], ["Si", 0.6306, 0.8788, 0.3916], ["Si", 0.8778, 0.6331, 0.3894], ["Si", 0.0008, 0.2499, 0.3472], ["Si", 0.2522, 0.0046, 0.3479], ["Si", 0.002, 0.7527, 0.3457], ["Si", 0.2527, 0.5035, 0.3429], ["Si", 0.5053, 0.2498, 0.3487], ["Si", 0.7515, 0.0061, 0.3482], ["Si", 0.5071, 0.7538, 0.3466], ["Si", 0.7511, 0.5028, 0.3478], ["Si", 0.125, 0.125, 0.3037], ["Si", 0.375, 0.375, 0.3037], ["Si", 0.125, 0.625, 0.3037], ["Si", 0.375, 0.875, 0.3037], ["Si", 0.625, 0.125, 0.3037], ["Si", 0.875, 0.375, 0.3037], ["Si", 0.625, 0.625, 0.3037], ["Si", 0.875, 0.875, 0.3037], ["Si", 0.0, 0.0, 0.2603], ["Si", 0.25, 0.25, 0.2603], ["Si", 0.0, 0.5, 0.2603], ["Si", 0.25, 0.75, 0.2603], ["Si", 0.5, 0.0, 0.2603], ["Si", 0.75, 0.25, 0.2603], ["Si", 0.5, 0.5, 0.2603], ["Si", 0.75, 0.75, 0.2603], ["Si", 0.125, 0.375, 0.2169], ["Si", 0.375, 0.125, 0.2169], ["Si", 0.125, 0.875, 0.2169], ["Si", 0.375, 0.625, 0.2169], ["Si", 0.625, 0.375, 0.2169], ["Si", 0.875, 0.125, 0.2169], ["Si", 0.625, 0.875, 0.2169], ["Si", 0.875, 0.625, 0.2169], ["Si", 0.0, 0.25, 0.1735], ["Si", 0.25, 0.0, 0.1735], ["Si", 0.0, 0.75, 0.1735], ["Si", 0.25, 0.5, 0.1735], ["Si", 0.5, 0.25, 0.1735], ["Si", 0.75, 0.0, 0.1735], ["Si", 0.5, 0.75, 0.1735], ["Si", 0.75, 0.5, 0.1735], ["Si", 0.125, 0.125, 0.1301], ["Si", 0.375, 0.375, 0.1301], ["Si", 0.125, 0.625, 0.1301], ["Si", 0.375, 0.875, 0.1301], ["Si", 0.625, 0.125, 0.1301], ["Si", 0.875, 0.375, 0.1301], ["Si", 0.625, 0.625, 0.1301], ["Si", 0.875, 0.875, 0.1301], ["Si", 0.0014, 0.9989, 0.0845], ["Si", 0.2503, 0.2481, 0.0876], ["Si", 0.0058, 0.5006, 0.0855], ["Si", 0.2471, 0.7507, 0.085], ["Si", 0.5109, 0.9927, 0.0854], ["Si", 0.7504, 0.2465, 0.0874], ["Si", 0.4994, 0.506, 0.0864], ["Si", 0.7503, 0.7483, 0.083], ["Si", 0.1333, 0.3737, 0.0423], ["Si", 0.3885, 0.1299, 0.0478], ["Si", 0.126, 0.8751, 0.0384], ["Si", 0.3722, 0.6267, 0.041], ["Si", 0.6301, 0.3786, 0.0468], ["Si", 0.8717, 0.1239, 0.0413], ["Si", 0.6208, 0.8638, 0.0343], ["Si", 0.889, 0.6298, 0.0404], ["Si", 0.9747, 0.2785, 0.0019], ["Si", 0.2765, 0.0014, 0.0044], ["Si", 0.9939, 0.7623, 0.9884], ["Si", 0.2862, 0.4695, 0.9978], ["Si", 0.4893, 0.2746, 0.0034], ["Si", 0.7782, 0.9709, 0.9959], ["Si", 0.4493, 0.7717, 0.9886], ["Si", 0.773, 0.4831, 0.004], ["O", 0.5621, 0.5115, 0.7379], ["Be", 0.6733, 0.1685, 0.9395], ["O", 0.2509, 0.6599, 0.8907], ["O", 0.8844, 0.2076, 0.7593], ["O", 0.2726, 0.1515, 0.683], ["Si", 0.3043, 0.3636, 0.4958], ["O", 0.5876, 0.6751, 0.5442], ["Si", 0.9876, 0.9034, 0.5733], ["Be", 0.985, 0.8747, 0.7021], ["Si", 0.1676, 0.6099, 0.5011], ["O", 0.0686, 0.4872, 0.8958], ["N", 0.4637, 0.7628, 0.8515], ["Si", 0.5522, 0.0657, 0.6102], ["O", 0.5996, 0.8652, 0.7568], ["O", 0.3037, 0.2101, 0.8229], ["O", 0.1139, 0.5914, 0.6322], ["Be", 0.5048, 0.3822, 0.8652], ["O", 0.089, 0.0229, 0.9116], ["Be", 0.1727, 0.2737, 0.6668], ["Be", 0.0157, 0.6011, 0.789], ["Be", 0.4703, 0.2852, 0.6499], ["Be", 0.3999, 0.8267, 0.6015], ["O", 0.488, 0.3945, 0.8162], ["Si", 0.7192, 0.9408, 0.7356], ["O", 0.1786, 0.2466, 0.8984], ["O", 0.7451, 0.2263, 0.8255], ["O", 0.8173, 0.4509, 0.5462], ["O", 0.206, 0.5327, 0.9606], ["Si", 0.6199, 0.7755, 0.8616], ["O", 0.8046, 0.5067, 0.8898], ["Si", 0.9879, 0.2932, 0.739], ["Be", 0.8122, 0.7569, 0.5868], ["O", 0.7235, 0.6664, 0.7045], ["O", 0.2986, 0.8238, 0.6417], ["Be", 0.2486, 0.6653, 0.746], ["O", 0.5512, 0.5699, 0.468], ["O", 0.0473, 0.5593, 0.4761], ["O", 0.9473, 0.3135, 0.8675], ["O", 0.7032, 0.0329, 0.6127], ["O", 0.1046, 0.921, 0.5363], ["O", 0.4123, 0.9704, 0.7082], ["Si", 0.7782, 0.9587, 0.898], ["Si", 0.1036, 0.1298, 0.5966], ["O", 0.6458, 0.3009, 0.7552], ["Be", 0.5894, 0.462, 0.7901], ["O", 0.4177, 0.2972, 0.8896], ["Be", 0.1956, 0.5403, 0.6692], ["Si", 0.8038, 0.6148, 0.8121], ["Be", 0.6492, 0.8916, 0.6347], ["O", 0.2554, 0.4938, 0.5106], ["O", 0.1591, 0.684, 0.5463], ["N", 0.1075, 0.9504, 0.6888], ["Si", 0.1689, 0.901, 0.6412], ["N", 0.8818, 0.88, 0.4556], ["O", 0.7666, 0.2633, 0.4876], ["O", 0.2734, 0.6344, 0.6969], ["O", 0.4587, 0.3375, 0.6963], ["O", 0.211, 0.2706, 0.4717], ["O", 0.5666, 0.4478, 0.9034], ["O", 0.6432, 0.9258, 0.6861], ["Be", 0.6199, 0.6554, 0.4987], ["Si", 0.7498, 0.3199, 0.535], ["Be", 0.3026, 0.2468, 0.8733], ["N", 0.396, 0.3763, 0.9774], ["O", 0.1099, 0.2498, 0.6243], ["O", 0.7393, 0.2369, 0.9063], ["Si", 0.3693, 0.822, 0.8166], ["Be", 0.3971, 0.0845, 0.6821], ["O", 0.2852, 0.0235, 0.4966], ["Be", 0.2149, 0.8242, 0.5446], ["O", 0.0618, 0.3703, 0.7724], ["O", 0.6507, 0.9204, 0.8734], ["O", 0.3233, 0.9617, 0.8229], ["Be", 0.3914, 0.9504, 0.5173], ["O", 0.6895, 0.7724, 0.6124], ["N", 0.8565, 0.8793, 0.7297], ["O", 0.6049, 0.3489, 0.5393], ["O", 0.4986, 0.1424, 0.6512], ["N", 0.041, 0.7122, 0.9391], ["Be", 0.1283, 0.6782, 0.595], ["O", 0.5195, 0.1393, 0.5679], ["Si", 0.2358, 0.0783, 0.8094], ["Si", 0.6819, 0.5416, 0.9135], ["O", 0.9634, 0.726, 0.687], ["Be", 0.0678, 0.344, 0.8925], ["O", 0.2307, 0.713, 0.4714], ["O", 0.6433, 0.6782, 0.8988], ["O", 0.7909, 0.2154, 0.5687], ["O", 0.8904, 0.8761, 0.9865], ["O", 0.7256, 0.7365, 0.8248], ["O", 0.8725, 0.3798, 0.9861], ["O", 0.9403, 0.5727, 0.8307], ["Si", 0.8486, 0.7226, 0.7214], ["Si", 0.1343, 0.1448, 0.9349], ["O", 0.9161, 0.3783, 0.7042], ["O", 0.3758, 0.8631, 0.4297], ["O", 0.1318, 0.1592, 0.5461], ["O", 0.2013, 0.0226, 0.6117], ["Si", 0.1438, 0.6041, 0.9209], ["O", 0.8694, 0.4134, 0.625], ["Si", 0.592, 0.38, 0.716], ["Si", 0.7451, 0.2023, 0.7758], ["Si", 0.5174, 0.8724, 0.7131], ["O", 0.2388, 0.1026, 0.9672], ["Si", 0.5892, 0.6648, 0.5945], ["O", 0.3677, 0.8987, 0.9836], ["O", 0.8885, 0.65, 0.7656], ["O", 0.898, 0.3912, 0.4402], ["Be", 0.3705, 0.3298, 0.7992], ["O", 0.3219, 0.7586, 0.7746], ["O", 0.7323, 0.731, 0.4804], ["Si", 0.1645, 0.0807, 0.7113], ["O", 0.6974, 0.5436, 0.9649], ["O", 0.6988, 0.0751, 0.7548], ["Si", 0.1493, 0.0519, 0.5107], ["O", 0.1438, 0.5901, 0.7689], ["O", 0.2232, 0.4021, 0.6807], ["O", 0.0732, 0.2029, 0.7086], ["O", 0.3826, 0.3849, 0.4484], ["N", 0.8655, 0.8418, 0.5509], ["Be", 0.9757, 0.7903, 0.9003], ["O", 0.1022, 0.072, 0.8307], ["O", 0.459, 0.3469, 0.6084], ["O", 0.215, 0.0702, 0.759], ["O", 0.4887, 0.7329, 0.6984], ["N", 0.8753, 0.0586, 0.8701], ["O", 0.4559, 0.6894, 0.6157], ["Be", 0.8307, 0.8281, 0.5028], ["O", 0.8463, 0.8351, 0.9076], ["O", 0.378, 0.2947, 0.5311], ["O", 0.3474, 0.8579, 0.554], ["O", 0.4447, 0.7145, 0.9421], ["Si", 0.4911, 0.2876, 0.5638], ["O", 0.51, 0.9258, 0.6146], ["Be", 0.3265, 0.3832, 0.7137], ["O", 0.7125, 0.5058, 0.8032], ["Be", 0.1735, 0.4504, 0.7681], ["Be", 0.4763, 0.3472, 0.9325], ["O", 0.8864, 0.6391, 0.6018], ["O", 0.6848, 0.3688, 0.6763], ["O", 0.509, 0.9637, 0.4886], ["Be", 0.3659, 0.7117, 0.6681], ["O", 0.5587, 0.2251, 0.9593], ["O", 0.0237, 0.2234, 0.9559], ["Si", 0.8286, 0.3368, 0.6657], ["Si", 0.8085, 0.5129, 0.5944], ["Be", 0.9958, 0.679, 0.6404], ["O", 0.8354, 0.1929, 0.6523], ["O", 0.0536, 0.0641, 0.4713], ["Si", 0.829, 0.1218, 0.6066], ["Be", 0.3819, 0.7082, 0.8982], ["N", 0.9626, 0.0492, 0.5949], ["N", 0.0654, 0.813, 0.611], ["O", 0.7328, 0.0274, 0.946], ["Si", 0.8331, 0.2137, 0.8686], ["O", 0.0316, 0.8502, 0.8591], ["Si", 0.0219, 0.9947, 0.8658], ["Be", 0.9312, 0.4821, 0.8725], ["O", 0.6655, 0.5391, 0.6064], ["O", 0.3031, 0.3901, 0.7615], ["Be", 0.5924, 0.6383, 0.7154]]}, "structure_after_r2scan": {"lattice_angstrom": [[10.88, 0.0, 0.0], [0.0, 10.88, 0.0], [0.0, 0.0, 31.35]], "sites_fractional": [["Si", 0.9699, 0.9789, 0.4364], ["Si", 0.264, 0.2708, 0.4236], ["Si", 0.9869, 0.4949, 0.4314], ["Si", 0.2614, 0.7663, 0.4289], ["Si", 0.479, 0.9647, 0.4405], ["Si", 0.7841, 0.2852, 0.4374], ["Si", 0.4874, 0.4894, 0.4322], ["Si", 0.7715, 0.7741, 0.4332], ["Si", 0.1233, 0.3852, 0.3862], ["Si", 0.3819, 0.1157, 0.3942], ["Si", 0.1156, 0.8796, 0.3914], ["Si", 0.37, 0.6196, 0.3891], ["Si", 0.6289, 0.374, 0.3931], ["Si", 0.8714, 0.1271, 0.3941], ["Si", 0.6247, 0.8777, 0.3927], ["Si", 0.8729, 0.6301, 0.39], ["Si", 0.9972, 0.247, 0.3475], ["Si", 0.2489, 0.0006, 0.3482], ["Si", 0.0006, 0.7505, 0.3466], ["Si", 0.2506, 0.5023, 0.3439], ["Si", 0.502, 0.2475, 0.349], ["Si", 0.7482, 0.0033, 0.3483], ["Si", 0.5011, 0.7503, 0.348], ["Si", 0.749, 0.5006, 0.3474], ["Si", 0.125, 0.125, 0.3037], ["Si", 0.375, 0.375, 0.3037], ["Si", 0.125, 0.625, 0.3037], ["Si", 0.375, 0.875, 0.3037], ["Si", 0.625, 0.125, 0.3037], ["Si", 0.875, 0.375, 0.3037], ["Si", 0.625, 0.625, 0.3037], ["Si", 0.875, 0.875, 0.3037], ["Si", 0.0, 0.0, 0.2603], ["Si", 0.25, 0.25, 0.2603], ["Si", 0.0, 0.5, 0.2603], ["Si", 0.25, 0.75, 0.2603], ["Si", 0.5, 0.0, 0.2603], ["Si", 0.75, 0.25, 0.2603], ["Si", 0.5, 0.5, 0.2603], ["Si", 0.75, 0.75, 0.2603], ["Si", 0.125, 0.375, 0.2169], ["Si", 0.375, 0.125, 0.2169], ["Si", 0.125, 0.875, 0.2169], ["Si", 0.375, 0.625, 0.2169], ["Si", 0.625, 0.375, 0.2169], ["Si", 0.875, 0.125, 0.2169], ["Si", 0.625, 0.875, 0.2169], ["Si", 0.875, 0.625, 0.2169], ["Si", 0.0, 0.25, 0.1735], ["Si", 0.25, 0.0, 0.1735], ["Si", 0.0, 0.75, 0.1735], ["Si", 0.25, 0.5, 0.1735], ["Si", 0.5, 0.25, 0.1735], ["Si", 0.75, 0.0, 0.1735], ["Si", 0.5, 0.75, 0.1735], ["Si", 0.75, 0.5, 0.1735], ["Si", 0.125, 0.125, 0.1301], ["Si", 0.375, 0.375, 0.1301], ["Si", 0.125, 0.625, 0.1301], ["Si", 0.375, 0.875, 0.1301], ["Si", 0.625, 0.125, 0.1301], ["Si", 0.875, 0.375, 0.1301], ["Si", 0.625, 0.625, 0.1301], ["Si", 0.875, 0.875, 0.1301], ["Si", 0.0005, 0.998, 0.0852], ["Si", 0.2501, 0.2479, 0.0891], ["Si", 0.0045, 0.4998, 0.0861], ["Si", 0.2474, 0.7499, 0.0859], ["Si", 0.5105, 0.9914, 0.0861], ["Si", 0.7502, 0.2469, 0.0876], ["Si", 0.4995, 0.5054, 0.087], ["Si", 0.749, 0.748, 0.0839], ["Si", 0.1314, 0.3698, 0.044], ["Si", 0.3855, 0.1282, 0.0499], ["Si", 0.1238, 0.8726, 0.0401], ["Si", 0.3696, 0.6235, 0.0421], ["Si", 0.6278, 0.3774, 0.0469], ["Si", 0.8691, 0.1205, 0.0418], ["Si", 0.6169, 0.8596, 0.0351], ["Si", 0.8838, 0.6272, 0.0414], ["Si", 0.9751, 0.274, 0.0042], ["Si", 0.2726, 0.9996, 0.0077], ["Si", 0.989, 0.7604, 0.9922], ["Si", 0.2809, 0.4664, 0.0004], ["Si", 0.4845, 0.2714, 0.006], ["Si", 0.7731, 0.9666, 0.9982], ["Si", 0.4427, 0.7687, 0.9912], ["Si", 0.772, 0.4791, 0.0044], ["O", 0.5421, 0.4953, 0.7398], ["Be", 0.662, 0.1587, 0.9415], ["O", 0.237, 0.6454, 0.8925], ["O", 0.8643, 0.1891, 0.7589], ["O", 0.2543, 0.1364, 0.6849], ["Si", 0.2942, 0.3613, 0.4958], ["O", 0.5818, 0.6718, 0.5462], ["Si", 0.9705, 0.8907, 0.5736], ["Be", 0.9657, 0.8562, 0.7042], ["Si", 0.1558, 0.6083, 0.5022], ["O", 0.0493, 0.4764, 0.9023], ["N", 0.4494, 0.7518, 0.8531], ["Si", 0.5301, 0.0535, 0.6113], ["O", 0.5791, 0.8459, 0.7584], ["O", 0.2944, 0.1955, 0.824], ["O", 0.0942, 0.5808, 0.6336], ["Be", 0.4906, 0.3717, 0.8663], ["O", 0.0752, 0.0164, 0.9157], ["Be", 0.1512, 0.2604, 0.6682], ["Be", 0.9971, 0.5838, 0.7868], ["Be", 0.4524, 0.2695, 0.6523], ["Be", 0.3794, 0.8166, 0.6006], ["O", 0.4694, 0.3861, 0.8177], ["Si", 0.7006, 0.9227, 0.7384], ["O", 0.1702, 0.2371, 0.8993], ["O", 0.7347, 0.2147, 0.8269], ["O", 0.7939, 0.4392, 0.5473], ["O", 0.1958, 0.5257, 0.9638], ["Si", 0.6052, 0.7653, 0.8637], ["O", 0.7834, 0.5194, 0.8785], ["Si", 0.9669, 0.2773, 0.739], ["Be", 0.7901, 0.7459, 0.587], ["O", 0.7058, 0.6479, 0.7081], ["O", 0.2767, 0.8092, 0.6413], ["Be", 0.234, 0.6484, 0.7452], ["O", 0.5384, 0.556, 0.4734], ["O", 0.0385, 0.5603, 0.476], ["O", 0.9315, 0.306, 0.8727], ["O", 0.6814, 0.0223, 0.6135], ["O", 0.0901, 0.9094, 0.5377], ["O", 0.3935, 0.9539, 0.7101], ["Si", 0.7662, 0.9476, 0.9003], ["Si", 0.0826, 0.118, 0.598], ["O", 0.6256, 0.279, 0.7562], ["Be", 0.5698, 0.4547, 0.7913], ["O", 0.4068, 0.2856, 0.8916], ["Be", 0.1768, 0.5266, 0.6695], ["Si", 0.7881, 0.5854, 0.8226], ["Be", 0.6295, 0.8814, 0.6365], ["O", 0.2505, 0.4964, 0.5073], ["O", 0.145, 0.6737, 0.5488], ["N", 0.0888, 0.9332, 0.6913], ["Si", 0.1468, 0.887, 0.6424], ["N", 0.8726, 0.8734, 0.4573], ["O", 0.7483, 0.2552, 0.4873], ["O", 0.2606, 0.618, 0.6963], ["O", 0.4387, 0.3215, 0.6986], ["O", 0.2001, 0.2684, 0.4722], ["O", 0.5564, 0.439, 0.9036], ["O", 0.6262, 0.9133, 0.6886], ["Be", 0.609, 0.6496, 0.5], ["Si", 0.7281, 0.3085, 0.5347], ["Be", 0.292, 0.236, 0.8738], ["N", 0.3907, 0.3726, 0.9801], ["O", 0.0878, 0.2372, 0.6262], ["O", 0.7255, 0.229, 0.908], ["Si", 0.356, 0.8067, 0.8166], ["Be", 0.3779, 0.0678, 0.6834], ["O", 0.2692, 0.0153, 0.4983], ["Be", 0.2075, 0.8112, 0.5367], ["O", 0.041, 0.3537, 0.7728], ["O", 0.6392, 0.9099, 0.8752], ["O", 0.3092, 0.9469, 0.8225], ["Be", 0.3812, 0.9483, 0.5175], ["O", 0.6712, 0.7615, 0.6158], ["N", 0.838, 0.8613, 0.7331], ["O", 0.5828, 0.3334, 0.5403], ["O", 0.48, 0.1275, 0.6535], ["N", 0.0319, 0.706, 0.943], ["Be", 0.1107, 0.6705, 0.5967], ["O", 0.4897, 0.128, 0.57], ["Si", 0.2225, 0.0654, 0.8104], ["Si", 0.6676, 0.5367, 0.912], ["O", 0.9438, 0.7095, 0.6892], ["Be", 0.0497, 0.3303, 0.9026], ["O", 0.2159, 0.7291, 0.479], ["O", 0.6227, 0.6747, 0.9037], ["O", 0.769, 0.2049, 0.5691], ["O", 0.8888, 0.8764, 0.9888], ["O", 0.7122, 0.7157, 0.8295], ["O", 0.8741, 0.3761, 0.9897], ["O", 0.9376, 0.5473, 0.8302], ["Si", 0.831, 0.7037, 0.7251], ["Si", 0.1289, 0.1382, 0.9365], ["O", 0.8949, 0.3632, 0.7048], ["O", 0.3764, 0.8551, 0.4372], ["O", 0.1161, 0.1481, 0.5483], ["O", 0.1788, 0.0108, 0.6143], ["Si", 0.1308, 0.5951, 0.9244], ["O", 0.8473, 0.4037, 0.6263], ["Si", 0.5725, 0.3629, 0.718], ["Si", 0.7273, 0.185, 0.7774], ["Si", 0.4993, 0.856, 0.714], ["O", 0.2307, 0.0978, 0.9699], ["Si", 0.5718, 0.6554, 0.5961], ["O", 0.3681, 0.9002, 0.9877], ["O", 0.8728, 0.6344, 0.7687], ["O", 0.891, 0.3883, 0.4458], ["Be", 0.3549, 0.318, 0.7999], ["O", 0.3079, 0.7398, 0.7754], ["O", 0.7191, 0.7249, 0.4805], ["Si", 0.1455, 0.0654, 0.7125], ["O", 0.7092, 0.5285, 0.9608], ["O", 0.6796, 0.0527, 0.7613], ["Si", 0.1332, 0.0424, 0.5125], ["O", 0.1273, 0.5736, 0.7672], ["O", 0.2011, 0.3883, 0.683], ["O", 0.0537, 0.1874, 0.7094], ["O", 0.3804, 0.3742, 0.4504], ["N", 0.8464, 0.8314, 0.552], ["Be", 0.9636, 0.7817, 0.9043], ["O", 0.0929, 0.0611, 0.8345], ["O", 0.4445, 0.3349, 0.6116], ["O", 0.1945, 0.0587, 0.7606], ["O", 0.4726, 0.7174, 0.6983], ["N", 0.8639, 0.0488, 0.8733], ["O", 0.4361, 0.6772, 0.6161], ["Be", 0.8165, 0.821, 0.5033], ["O", 0.833, 0.8242, 0.9116], ["O", 0.351, 0.2964, 0.5358], ["O", 0.3356, 0.8497, 0.5531], ["O", 0.424, 0.712, 0.9448], ["Si", 0.4681, 0.278, 0.5658], ["O", 0.4894, 0.9134, 0.6173], ["Be", 0.3072, 0.3688, 0.7148], ["O", 0.6971, 0.4867, 0.8028], ["Be", 0.1534, 0.4335, 0.7676], ["Be", 0.4655, 0.3356, 0.9345], ["O", 0.8639, 0.6278, 0.6028], ["O", 0.6642, 0.3541, 0.6782], ["O", 0.5012, 0.9746, 0.4911], ["Be", 0.3502, 0.6968, 0.6661], ["O", 0.5493, 0.2177, 0.9616], ["O", 0.0229, 0.2304, 0.9554], ["Si", 0.8073, 0.3236, 0.666], ["Si", 0.7863, 0.5018, 0.595], ["Be", 0.9747, 0.668, 0.6412], ["O", 0.8145, 0.1804, 0.6522], ["O", 0.0367, 0.0599, 0.4741], ["Si", 0.8083, 0.1099, 0.6062], ["Be", 0.3663, 0.6985, 0.9004], ["N", 0.9426, 0.0371, 0.596], ["N", 0.0406, 0.8011, 0.6134], ["O", 0.7228, 0.0189, 0.9482], ["Si", 0.8197, 0.2028, 0.8705], ["O", 0.0202, 0.8409, 0.8636], ["Si", 0.0105, 0.9854, 0.8694], ["Be", 0.9269, 0.4654, 0.8722], ["O", 0.6438, 0.5278, 0.6085], ["O", 0.284, 0.3749, 0.7627], ["Be", 0.5739, 0.6217, 0.7166]]}, "definitions": "The barrier for holes is the channel's valence edge less the insulator's, and that for electrons is the insulator's conduction edge less the channel's. By our own rule, the glass's valence edge passes over one filled level for every 20 anions, which in oxides usually puts it 0.2 to 0.7 eV under the highest, and with nitrogen can put it further. Its conduction edge passes over up to as many empty levels that are spread over fewer than ten atoms.", "run_times": ["r²SCAN and HSE06 on the channel's crystal in our DFT code (8 atoms): 26 s on 16 vCPUs (Intel Xeon).", "melt, quench and vibrations of the glass with PET-MAD, 6 runs (131 atoms): 1,897 to 3,023 s each on 4 vCPUs (AMD EPYC, Intel Xeon).", "r²SCAN relaxation of the glass in our DFT code, 6 runs (131 atoms): 101 to 487 s each on 16 vCPUs (AMD EPYC, Intel Xeon).", "levels of the glass in our DFT code, once with HSE06 and twice with dielectric-dependent PBE0, 6 runs (131 atoms): 268 to 465 s each on 16 vCPUs (AMD EPYC, Intel Xeon).", "melt and quench of the insulator on the channel with PET-MAD, 10 runs (249 atoms): 627 to 3,431 s each on 16 vCPUs (AMD EPYC, Intel Xeon).", "r²SCAN relaxation of the stack in our DFT code, 10 runs (249 atoms): 78 to 271 s each on 16 vCPUs (AMD EPYC, Intel Xeon)."]}